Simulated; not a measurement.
{"formula": "NiAl", "space_group": "Pm-3m", "property": "shifts of the vibrations at Γ with pressure", "method": {"name": "harmonic modes at Γ, from force constants by perturbation theory in r²SCAN, in cells with 2% less and more volume, with the shape and atoms relaxed", "program": "The DFT code, with our own scripts for the modes and their slopes", "known_error": "In our only test on a metal, Sb, the slope was nearly twice the measured one, while in 14 insulators without moments, half of 62 measured slopes, all under 10 cm⁻¹ per GPa, were met within 0.4."}, "notes": ["A Grüneisen parameter is −d ln ν/d ln V, and a slope is that times the frequency over the bulk modulus, both at zero pressure and 0 K.", "In our tests, two codes' Grüneisen parameters differed by up to 0.15 for lines above 170 cm⁻¹, and mostly by up to 0.4 for those from 90 to 150, and none under 90 was compared.", "The k-points can move a metal's low modes far: in our tests a denser mesh raised one by half in one metal, and made a large imaginary one real in another."], "caution": "Some of these results are doubtful; see the notes after them.", "structure": {"cell": {"a": 2.863}, "sites": [["Ni", "1a", 0, 0, 0], ["Al", "1b", 0.5, 0.5, 0.5]], "relaxed_in": "r²SCAN", "starting_structure": "a measured one from the Crystallography Open Database"}, "values": {"highest_mode_slope_cm-1_per_GPa": 3.4, "highest_mode_gruneisen_parameter": 1.93, "least_gruneisen_parameter_of_modes_from_50_cm-1": 1.93, "modes": [{"frequency_cm-1": 308, "symmetry": "T1u", "allowed_in": "infrared", "gruneisen_parameter": 1.93, "slope_cm-1_per_GPa": 3.4, "kinetic_energy_and_motion": "Al 69%, Ni 31%"}], "bulk_modulus_GPa": 177}, "measured": ["Measured: bulk modulus 158 GPa."], "ground_state": {"method": "r²SCAN", "program": "dft", "energy_above_hull_meV_per_atom": 0, "magnetic_order": "none"}, "notes_on_the_results": {"notes": ["If it's really a metal, free electrons largely hide the infrared lines.", "A separate calculation of its harmonic spectrum, by frozen waves, found no imaginary mode at its own wavevectors.", "The remaining notes are on the crystal's structure and ground state.", "Learned potentials relaxed some other structures of this formula and put them higher, and DFT didn't calculate them, so one may still be lower."]}, "run_times": {"this_property": ["r²SCAN relaxation in a fixed cell, 3 runs (2 atoms, 9,826 k-points, 1 step): 4 s each on 4 vCPUs (AMD EPYC), summing to 12 s.", "r²SCAN DFPT Γ-point phonons with their ground state, 3 runs (2 atoms, 8,788 k-points): 10 to 15 s each on 16 vCPUs (AMD EPYC), summing to 35 s.", "Together these used 10 vCPU-minutes."]}}